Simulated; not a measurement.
{"formula": "RuAl12", "space_group": "Im-3", "property": "electric field gradients and quadrupole couplings", "method": {"name": "r²SCAN", "program": "dft", "known_error": "In our tests on 74 crystals, 83 quadrupole couplings of various elements lay typically 10% from the measured ones, and within 25% four times in five, though small ones can be far off."}, "notes": ["The gradients are for atoms at rest. Vzz is the tensor's principal value of largest size. A coupling is the size of eQVzz/h, for the isotope's tabulated quadrupole moment Q (Stone, IAEA, INDC(NDS)-0833, 2021)."], "values": {"sites": {"Ru": {"Vzz_1e21_V_per_m2": 0.0}, "Al": {"Vzz_1e21_V_per_m2": 1.19, "asymmetry": 0.44, "Vzz_axis": "along ⟨110⟩", "isotope": "27Al", "quadrupole_coupling_size_MHz": 4.23, "highest_NQR_line_MHz": 1.23}}}, "structure": {"cell": {"a": 7.465}, "sites": [["Ru", "2a", 0, 0, 0], ["Al", "24g", 0, 0.1896, 0.307]], "relaxed_in": "r²SCAN", "starting_structure": "a calculated one from the Alexandria database"}, "ground_state": {"method": "r²SCAN", "program": "dft", "energy_above_hull_meV_per_atom": 5, "magnetic_order": "none"}, "notes_on_the_results": {"notes": ["By Löwdin's projections, Al's p orbital along the axis of Vzz holds 0.67 electrons, and the two across it 0.72 each on average. These counts move charge from anions to cations, so they compare only between sites with like neighbours, and to about 0.03 electron. In our tests an imbalance of under 0.2 electron followed the gradient poorly."]}, "run_times": {"this_property": ["r²SCAN single point with electric field gradients, 2 runs (13 atoms): 6 s (8×8×8 k-mesh) and 8 s (864 k-points) on 4 vCPUs (AMD EPYC).", "r²SCAN single point (13 atoms, 8×8×8 k-mesh): 11 s on 4 vCPUs (Intel Xeon).", "Together these used 1.7 vCPU-minutes."]}}